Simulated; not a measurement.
{"formula": "MgPd6Au2", "space_group": "P4_2/mnm", "property": "relaxed structure and formation energy", "method": {"name": "r²SCAN", "program": "dft", "known_error": "On alloys and other crystals with few anions or none in our tests, it missed measured formation enthalpies by 0.05 eV per atom and volumes by 1.5% on average. Its competing phases and elements may have used any of our builds. Put on one zero, their energies agreed within 0.13 meV per atom in nine of ten, but about one magnetic run in fifty ended in another state."}, "notes": ["A learned potential took the relaxation's first steps, and DFT finished it. No distortion of lower symmetry was looked for, except any that an order of spins or orbitals brings, so the crystal may be unstable against one.", "The values with spin–orbit coupling rest on a further run, with no atom moved. All the others leave it out.", "The hull is built from a list of measured and predicted phases of these elements, in the same method. Most of those were relaxed by a learned potential and then loosely by DFT, which in a few left the potential's cell as it was.", "In our tests the cohesive energies of 22 transition metals missed by 0.4 eV per atom on average, and a compound carries its elements' errors in proportion.", "The states at the Fermi level are averaged over about 0.1 eV.", "A label such as Pd1 counts that element's sites, in the structure's order.", "The formation energy is relative to hcp Mg, fcc Pd (ferromagnetic in r²SCAN, unlike the real metal; the moments lower that metal by about 10 meV per Pd atom) and fcc Au.", "Our list of phases has no other structure of this formula, so none was compared."], "structure": {"cell": {"a": 8.403, "c": 3.967}, "sites": [["Mg", "2a", 0, 0, 0], ["Pd", "4f", 0.3342, 0.3342, 0], ["Pd", "8i", 0.0003, 0.3336, 0], ["Au", "4g", 0.3329, 0.6671, 0]], "relaxed_in": "r²SCAN", "before_relaxation": {"source": "a calculated one from the Alexandria database", "space_group": "P4_2/mnm", "cell": {"a": 8.466, "c": 4.022}, "sites": [["Mg", "2a", 0, 0, 0], ["Pd", "4f", 0.3345, 0.3345, 0], ["Pd", "8i", 0.0003, 0.3334, 0], ["Au", "4g", 0.3327, 0.6673, 0]]}}, "values": {"formation_energy_eV_per_atom": -0.287, "energy_above_hull_meV_per_atom": 0, "cohesive_energy_eV_per_atom": 3.97, "band_gap_eV": 0.0, "states_at_fermi_level_per_eV_per_atom": 0.74, "unenhanced_sommerfeld_coefficient_mJ_per_K2_per_mol_of_atoms": 1.75, "density_g_per_cm3": 12.53, "volume_Å3_per_atom": 15.56, "magnetic_order": "none", "formation_energy_with_spin_orbit_eV_per_atom": -0.292, "band_gap_with_spin_orbit_eV": 0.0, "states_at_fermi_level_with_spin_orbit_per_eV_per_atom": 0.77, "dimensions_of_bonding": 3, "is_polar": false, "nearest_neighbours_Å": {"Mg–Pd": 2.8, "Pd–Au": 2.8, "Pd–Pd": 2.8}, "neighbours": {"Mg": "8 Pd at 2.80 Å and 4 Au at 2.81 Å [cuboctahedron]", "Pd1": "2 Mg at 2.80 Å, 4 Au (2 at 2.80 and 2 at 2.81 Å) and 6 Pd at 2.81 Å [cuboctahedron]", "Pd2": "8 Pd (5 at 2.80 and 3 at 2.81 Å), 3 Au at 2.80 Å and 1 Mg at 2.80 Å [cuboctahedron]", "Au": "10 Pd (8 at 2.80 and 2 at 2.81 Å) and 2 Mg at 2.81 Å [cuboctahedron]"}, "shortest_distances_of_other_pairs_Å": {"Mg–Mg": 3.97, "Au–Au": 3.97}, "lowest_mixture_of_other_formulas": [{"formula": "MgPd5Au2", "space_group": "Pbam", "share_of_atoms": 0.889, "formation_energy_eV_per_atom": -0.319, "structure_is_from": "OQMD"}, {"formula": "Pd", "share_of_atoms": 0.111}], "energy_above_that_mixture_meV_per_atom": -4}, "notes_on_the_results": {"notes": ["The relaxed crystal is itself among the listed phases, one from Alexandria.", "No lower state came from starting with parallel or opposed spins."]}, "run_times": {"relaxation_and_ground_state": ["The learned potential PET-MAD, first guess at the structure, which DFT may not use (18 atoms): 12 s on 4 vCPUs (AMD EPYC).", "r²SCAN single point, 6 runs (18 atoms): from 14 s (108 k-points, light settings) to 31 s (108 k-points, spin-polarised, light settings) on 4 vCPUs, summing to 2.5 min.", "r²SCAN single point, 5 runs (18 atoms): from 11 s to 21 s (both of those: 108 k-points, spin-polarised, light settings) on 16 vCPUs (AMD EPYC), summing to 76 s.", "r²SCAN relaxation (18 atoms, 160 k-points, 5 steps): 15 s on 16 vCPUs (AMD EPYC).", "r²SCAN single point with band energies (18 atoms, 160 k-points, bands at 103 k-points): 20 s on 16 vCPUs (AMD EPYC).", "r²SCAN single point with density of states (18 atoms, 64 k-points, 512-point k-mesh for the density of states): 15 s on 16 vCPUs (AMD EPYC).", "r²SCAN+SOC single point with density of states (18 atoms, 64 k-points, 512-point k-mesh for the density of states): 46 s on 16 vCPUs (AMD EPYC).", "Together these used 57 vCPU-minutes."]}}